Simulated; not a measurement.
{"formula": "SrCaCuTe3", "space_group": "Cmcm", "property": "Bader charges", "method": {"name": "r²SCAN+rVV10, with Bader's analysis of the density", "program": "our DFT code", "known_error": "In our tests on over 100 crystals, our DFT code's and VASP's mean charges of an element differed by 0.01 e in the median, and by about 0.3 e at most, in perchlorates, where our DFT code's match a calculation with all the electrons."}, "notes": ["Sites are numbered by element in the order of the structure's list, and are given only where an element's atoms differ by 0.05 e or more.", "A Bader charge is not an oxidation state: in a salt it's usually smaller, and in an alloy it also counts how the atoms share the space.", "Our own script averages the atoms' charges, and gives any maximum of the density on a bond between two like atoms of a non-metal or metalloid to those atoms.", "Electrons between the atoms, as in an electride, count as an atom's unless the density has a maximum there.", "The values leave out spin–orbit coupling."], "structure": {"cell": {"a": 4.348, "b": 14.057, "c": 11.695}, "sites": [["Sr", "4c", 0, 0.2489, 0.25], ["Ca", "4a", 0, 0, 0], ["Cu", "4c", 0, 0.5351, 0.25], ["Te", "4c", 0, 0.9315, 0.25], ["Te", "8f", 0, 0.3514, 0.5715]], "relaxed_in": "r²SCAN+rVV10", "starting_structure": "a calculated one from the Alexandria database"}, "values": {"mean_charges_e": {"Sr": 1.49, "Ca": 1.44, "Cu": 0.17, "Te": -1.03}, "charges_of_unlike_sites_e": {"Te1": -0.99, "Te2": -1.05}, "mean_basin_volumes_Å3": {"Sr": 20.4, "Ca": 14.1, "Cu": 16.3, "Te": 42.6}}, "ground_state": {"method": "r²SCAN+rVV10", "program": "our DFT code", "energy_above_hull_meV_per_atom": 101, "magnetic_order": "none"}, "run_times": {"this_property": ["Our DFT code, r²SCAN+rVV10 single point with Bader charges (12 atoms, 288 k-points): 35 s on 16 vCPUs (Intel Xeon)."]}}